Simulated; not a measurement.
{"formula": "MgRh2Zn8", "space_group": "C2/m", "property": "optical response and colour of a metal", "method": {"name": "r²SCAN", "program": "dft", "known_error": "In our tests on 21 metals, its reflectance near 633 nm missed the measured one by 4 percentage points in the median, but by 19 to 28 in copper, TiN and AuAl₂, and in an earlier test by 38 in VN."}, "notes": ["The spectrum is that of independent particles, without local fields or spin–orbit coupling. The free electrons' damping isn't calculated, but taken as 0.1 eV. The transitions between bands are smeared by 0.1 eV, and their lifetimes, which would smooth peaks and dips, are left out.", "A reflectance is a flat surface's at normal incidence, and the colour is that of its mirror reflection in daylight. They and ε are means over polarisations. The film is free-standing and has that mean ε, and the sunlight is AM1.5G. The sphere is far smaller than the wavelength, and a value for a range is a mean over photon energy. The dip is the lowest clear local minimum from 390 to 750 nm, and its place is only rough.", "The lowest plasmon is taken as the first energy at which ε₁ rises through zero with an ε₂ under 2, or under 5 if that zero is sharp. The strongest peak of energy loss can lie far higher. Over 8 eV ε₁ often grazes zero, so the plasmon can be many eV wide, and another zero could have counted. Its energy hasn't been tested against measurement."], "structure": {"cell": {"a": 12.794, "b": 4.183, "c": 6.729, "beta": 116.54}, "sites": [["Mg", "2a", 0, 0, 0], ["Rh", "4i", 0.2514, 0, 0.3111], ["Zn", "4i", 0.1009, 0, 0.4752], ["Zn", "4i", 0.2096, 0, 0.8941], ["Zn", "4i", 0.3686, 0, 0.7421], ["Zn", "4i", 0.4385, 0, 0.2678]], "relaxed_in": "r²SCAN", "starting_structure": "a calculated one from the Alexandria database"}, "values": {"unscreened_plasma_energy_of_free_electrons_eV": 5.48, "least_unscreened_plasma_energy_over_polarisations_eV": 4.54, "polarisation_of_plasmon_and_onset": "in the direction in which the crystal conducts best", "lowest_plasmon_eV": 13.47, "interband_onset_eV": null, "reflectance_percent": {"450 nm": 53, "550 nm": 55, "633 nm": 61, "650 nm": 62}, "permittivity_at_633_nm": {"ε1": -6.9, "ε2": 18}, "dip_in_reflectance": {"wavelength_nm": 470, "reflectance_percent": 52}, "interband_ε2": {"0.5 eV": 76, "0.75 eV": 57, "1 eV": 45, "1.25 eV": 32, "1.5 eV": 23, "2 eV": 17, "3 eV": 15, "5 eV": 6.6}, "plasmonic_quality_−ε1/ε2_at_633_nm": 0.39, "colour_CIELAB": {"L*": 80, "a*": 3, "b*": 3, "C*": 4}, "sunlight_absorbed_by_an_opaque_piece_percent": 34, "daylight_through_a_10_nm_film_percent": 27, "width_of_hyperbolic_range_eV": 0.0, "absorption_of_a_small_sphere_in_water_um2_per_um3": {"400 to 700 nm": 17, "700 to 1350 nm": 4.3}, "mean_interband_ε2_from_800_to_2500_nm": 45}, "ground_state": {"method": "r²SCAN", "program": "dft", "energy_above_hull_meV_per_atom": 85, "magnetic_order": "none"}, "notes_on_the_results": {"notes": ["The free electrons' plasma energy is 5.48 eV (5.9 at 14° from a, 5.9 along b and 4.5 at 40° from c). The plasmon is given for light polarised in the direction in which the crystal conducts best. With the transitions between bands, the lowest plasmon lies at 13.47 eV, where that polarisation's ε₁ rises through zero and ε₂, with the free electrons' part, is 1.0.", "For light polarised in the direction in which the crystal conducts best, the ε₂ of the transitions between bands is already over 1 at 0.3 eV, the lowest energy that is looked at, so no onset is given. A clear window, in which it stays under 1 just above the plasmon, is looked for only where the plasmon lies under 5 eV.", "The absorption of a small sphere of it in water has no strong, clear peak between 0.5 and 5 eV, but rises to 81 μm² per μm³ by 5 eV. The sphere's plasmon needs ε₁ near −3.5 and a small ε₂."]}, "run_times": {"this_property": ["r²SCAN single point with independent-particle optics (11 atoms, 384 k-points, 132 bands, k·p interpolation between the k-points): 30 s on 16 vCPUs (AMD EPYC)."]}}